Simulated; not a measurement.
{"material": "amorphous InGaZnO₄", "defect": "Ge in place of Ga", "method": "These results are calculated by density functional theory, in the hybrid HSE06 unless a key names another functional. The film is modelled by 6 periodic cells, with no surface, which were chosen from 8 for a low energy and a wide gap. First the learned potential PET-MAD-S 1.6 quenched them from the melt at about 60 K/ps, with springs to keep hot anions from pairing. r²SCAN then aged each by keeping whichever of over 100 local disturbances lowered it, and r²SCAN+rVV10 relaxed it to zero stress. Plain r²SCAN then relaxed its atoms once more. Each site is a random Ga atom of a cell. The film only relaxes about the defect, and isn't melted or annealed with it, so an impurity that was there during growth may be bonded otherwise. Our plane-wave PAW DFT code relaxed each charge at fixed volume and spin, first in r²SCAN (500 eV) from distorted starts and from the neighbouring charges' structures, and then in HSE06 (450 eV) from the best of those, at the k-point (¼, ¼, ¼), with Γ too for the band edges. Spin–orbit coupling and zero-point motion are left out. Charged cells have Kumagai and Oba's correction, and vertical levels that of Gake et al., both in our own code, with the film's dielectric constants from perturbation theory in r²SCAN, at Γ in one to three of its cells.", "known_error": "In our tests, mostly on vacancies, H and main-group guests in oxides and nitrides, a site's thermodynamic level in HSE06 moved by 0.05 eV in VASP at the same structures (root mean square), by 0.2 in a cell four times as large, and by 0.2 with 60% more starts, which moved a mean of six sites by 0.1. Most hardly moved, and a few by 1 eV or more. Those starts moved HSE06's vertical levels by 0.4 eV, and formation energies in both HSE06 and r²SCAN by 0.2, apart from two sites in Si₃N₄. Where we compared them, HSE06's gaps of such cells lay from about 1.5 eV under measured ones (SiO₂ and AlN) to about 1 over (Nb₂O₅), so whether a level near an edge is in a real film's gap isn't settled.", "check_against_measurements": "In HSE06, eleven vertical levels in amorphous oxides were 0.9 eV from measured absorption, photoemission and detrapping energies (root mean square), which misses our bar of 0.6, though an absorption also has the attraction that these leave out. The error in a change was 1.2 eV, against 2.1 for predicting none. HSE06's thermodynamic levels in two silicate glasses failed against redox potentials in melts: under 80% of pairs were in order, and changes were worse than predicting none. A melt compensates each charge and these cells don't, and the errors follow the defect's charge, by about 1 eV for each unit.", "definitions": "A level is the Fermi level at which two relaxed charges are equal in energy, whatever barrier lies between them. A vertical level keeps the atoms of its first charge, and has no attraction between electron and hole. Each method's edges are its own highest filled and lowest empty levels of the same cell with nothing added. They can be tail states, and they and the film's own traps can lie on the miscoordinated atoms that a fast quench leaves. U is the level at which a charge gains an electron less that at which it loses one. It is given only at sites where every carrier is on or beside the defect, and the spin on the Ge changes in both steps with no bond between anions made or broken, so its mean needn't be the difference of the mean levels. A carrier counts as spread if under about half of it lies in a sphere of 15 atoms' volume. So small a cell can't hold a shallow, hydrogen-like state. A state with no unpaired electron is spin-restricted. Each method has its own state of each charge, which is the lowest that it found, except that one with a spread carrier has to be 0.7 eV lower to count, and one with a carrier trapped elsewhere 0.5 eV. Charges that weren't tried can be lower, as the film itself can trap further carriers. A bond is any contact within 0.45 Å of the covalent radii's sum that no third atom bridges at over 80°. Formation energies have the Fermi level at the method's own valence edge, and exchange atoms with Ge and α-Ga. They leave out what the glass itself gained, where undoing the defect shows a gain. If the Ge held all the change, its formal valence would be the charge plus 3. An atom's spin or share is that in its Voronoi cell.", "charges_tried": ["+1", "0", "−1"], "site": "1 of 6", "place_angstrom": [8.18, 0.43, 5.32], "bonds_of_the_Ga_that_was_there_in_r2scan": "O at 1.85, O at 1.90, O at 1.93, O at 1.95, O at 2.14 Å", "the_host_cells_atoms_by_number_of_bonds_in_r2scan": {"Ga": {"4": 6, "5": 8, "6": 1}, "In": {"5": 6, "6": 9}, "O": {"2": 1, "3": 20, "4": 38, "5": 1}, "Zn": {"4": 11, "5": 3, "6": 1}}, "structure_before_relaxing_made_from_the_r2scan_host": {"lattice_angstrom": [[10.942, -0.154, -0.306], [-0.154, 10.827, 0.158], [-0.302, 0.157, 10.75]], "positions_angstrom": {"Ga1": [3.92, 10.62, 8.98], "Ga2": [4.67, 2.75, 1.48], "Ga3": [5.01, 9.77, 6.33], "Ga4": [0.41, 10.18, 9.8], "Ga5": [4.98, 7.7, 8.51], "Ga6": [7.88, 6.59, 10.1], "Ga7": [2.89, 10.76, 1.01], "Ga8": [5.82, 5.01, 3.67], "Ga9": [0.45, 5.38, 10.34], "Ga10": [8.26, 3.6, 6.56], "Ga11": [8.92, 6.56, 2.73], "Ga12": [6.26, 7.88, 3.9], "Ga13": [7.44, 6.81, 6.64], "Ga14": [8.37, 9.06, 1.46], "In15": [-0.2, 1.94, 5.29], "In16": [5.55, 2.37, 5.08], "In17": [5.66, 10.84, 2.97], "In18": [5.35, 5.43, 0.11], "In19": [1.69, 7.91, 7.05], "In20": [1.86, 0.28, 6.72], "In21": [2.35, 1.67, 3.27], "In22": [3.07, 6.03, 2.58], "In23": [0.12, 4.09, 2.6], "In24": [2.75, 7.51, -0.29], "In25": [2.45, 4.02, 5.53], "In26": [0.57, 8.9, 2.4], "In27": [7.82, 9.44, 8.82], "In28": [8.68, 3.73, 10.2], "In29": [10.15, 1.23, 0.97], "O30": [9.84, 9.07, 9.24], "O31": [10.08, 5.34, 3.38], "O32": [4.79, 6.64, 4.02], "O33": [7.09, 9.92, 10.76], "O34": [3.82, 6.34, 9.24], "O35": [3.52, 3.52, 7.54], "O36": [9.29, 3.31, 8.1], "O37": [1.39, 9.42, 11.23], "O38": [9.79, 8.13, 3.26], "O39": [4.58, 4.26, 5.17], "O40": [9.6, 5.67, 9.81], "O41": [1.33, 4.12, 9.21], "O42": [6.87, 3.57, 4.03], "O43": [8.33, 0.29, 7.45], "O44": [0.33, 1.56, 7.42], "O45": [2.93, 1.9, 1.26], "O46": [1.66, 6.07, 0.93], "O47": [4.3, 7.04, 1.15], "O48": [4.81, 9.42, 4.46], "O49": [6.53, 3.07, 7.01], "O50": [3.78, 11.0, 7.17], "O51": [2.11, 4.25, 3.4], "O52": [8.77, 2.26, 5.42], "O53": [2.21, -0.34, 2.62], "O54": [9.93, 10.03, 1.48], "O55": [2.04, 1.89, 5.3], "O56": [8.43, 5.36, 6.09], "O57": [6.29, 0.52, 5.81], "O58": [7.02, 4.96, 10.36], "O59": [2.82, 0.84, 9.75], "O60": [5.72, 6.28, 7.21], "O61": [6.14, 7.41, 10.08], "O62": [4.22, 3.69, 10.53], "O63": [6.76, 8.94, 2.45], "O64": [2.45, 5.96, 6.43], "O65": [1.06, 6.87, 9.0], "O66": [7.18, 8.17, 5.47], "O67": [4.83, 4.52, 2.15], "O68": [5.95, 9.24, 7.88], "O69": [6.26, 1.79, 1.43], "O70": [7.18, 6.3, 3.23], "O71": [4.48, 1.68, 3.42], "O72": [1.47, 9.47, 5.53], "O73": [0.13, 1.08, 10.25], "O74": [8.47, 7.42, 11.72], "O75": [7.66, 0.65, 3.5], "O76": [-0.36, 7.47, 6.56], "O77": [9.75, 10.63, 5.23], "O78": [3.97, 8.96, 9.68], "O79": [1.44, 9.65, 8.36], "O80": [11.18, 1.84, 2.84], "O81": [5.44, 1.08, 9.13], "O82": [4.58, 10.18, 1.33], "O83": [0.31, 4.06, 5.92], "O84": [2.0, 7.68, 3.3], "O85": [8.15, 7.33, 8.29], "O86": [9.11, 3.06, 1.6], "O87": [3.84, 8.24, 6.88], "O88": [8.72, 1.49, -0.64], "O89": [0.32, 3.55, 0.58], "Zn90": [0.23, 3.51, 7.78], "Zn91": [1.79, 2.4, -0.31], "Zn92": [9.68, 1.3, 8.42], "Zn93": [5.19, 4.44, 7.19], "Zn94": [7.72, 2.47, 2.73], "Zn95": [6.65, 0.99, 10.67], "Zn96": [2.66, 5.19, 8.29], "Zn97": [6.65, 1.21, 7.69], "Zn98": [10.31, 8.85, 5.02], "Zn99": [5.57, 8.6, 0.63], "Zn100": [10.29, 5.62, 5.32], "Zn101": [4.0, 2.49, 9.1], "Zn102": [2.89, 9.17, 4.14], "Zn103": [4.2, 6.64, 5.83], "Zn104": [10.15, 7.34, 8.29], "Ge105": [8.18, 0.43, 5.32]}}, "gap_in_hse06_ev": 2.77, "gap_in_r2scan_ev": 1.57, "levels": [{"charges": "+1/0", "above_valence_edge_in_hse06_ev": null, "below_conduction_edge_in_hse06_ev": null, "notes_on_hse06": ["Here there is no value, as a carrier is spread over the cell at charge 0."]}, {"charges": "0/−1", "above_valence_edge_in_hse06_ev": null, "below_conduction_edge_in_hse06_ev": null, "notes_on_hse06": ["Here there is no value, as a carrier is spread over the cell at charge 0."]}, {"charges": "+1/−1", "above_valence_edge_in_hse06_ev": 3.39, "below_conduction_edge_in_hse06_ev": -0.62, "above_valence_edge_in_r2scan_ev": 2.4, "notes_on_hse06": ["Here it lies above the conduction edge, so charge −1 is at best metastable."]}], "vertical_levels": [{"from_charge": "−1", "to_charge": "0", "above_valence_edge_in_hse06_ev": 1.17, "below_conduction_edge_in_hse06_ev": 1.6}], "states_in_hse06": [{"charge": "+1", "unpaired_electrons": 0, "lowest_of_the_charges_tried_at_fermi_levels": "throughout the gap", "formation_energy_in_r2scan_ev": -0.97, "correction_included_in_hse06_ev": 0.18, "bonds_of_the_added_Ge": "O at 1.77, O at 1.81, O at 1.82, O at 1.85, O at 2.04 Å", "unpaired_electrons_tried_in_either_method": [0], "starts": {"HSE06": 1, "r²SCAN": 7}, "largest_force_ev_per_angstrom": 0.016, "relaxed_positions_of_atoms_that_moved_over_0.15_angstrom": {"O66": [7.51, 8.09, 5.37], "O72": [1.63, 9.57, 5.51], "O77": [9.52, 10.58, 5.27], "Zn98": [9.54, 8.65, 5.06]}}, {"charge": "0", "unpaired_electrons": 1, "carriers": "some spread over the cell", "bonds_of_the_added_Ge": "O at 1.77, O at 1.81, O at 1.82, O at 1.85, O at 2.04 Å", "atoms_with_most_spin": [{"atom": "In15", "spin": 0.03, "from_the_added_atom_angstrom": 2.9, "bonds": "O at 2.11, O at 2.15, O at 2.17, O at 2.24, O at 2.26, O at 2.29 Å"}], "unpaired_electrons_tried_in_either_method": [1], "starts": {"HSE06": 2, "r²SCAN": 14}, "largest_force_ev_per_angstrom": 0.01, "relaxed_positions_of_atoms_that_moved_over_0.15_angstrom": {"In19": [1.62, 7.99, 6.94], "O66": [7.5, 8.09, 5.36], "O72": [1.62, 9.56, 5.51], "O77": [9.52, 10.57, 5.27], "Zn98": [9.54, 8.65, 5.06]}}, {"charge": "−1", "unpaired_electrons": 0, "carriers": "on or beside the defect", "formation_energy_in_r2scan_ev": 3.83, "correction_included_in_hse06_ev": 0.08, "bonds_of_the_added_Ge": "O at 1.86, O at 1.90, O at 1.91, Zn at 2.58 Å", "other_minima": [{"uncorrected_energy_over_this_in_hse06_ev": 0.72, "unpaired_electrons": 2, "carriers": "some away from the defect"}], "unpaired_electrons_tried_in_either_method": [0, 2], "starts": {"HSE06": 2, "r²SCAN": 30}, "largest_force_ev_per_angstrom": 0.035, "relaxed_positions_of_atoms_that_moved_over_0.15_angstrom": {"Ga1": [3.65, 10.59, 8.9], "Ga10": [8.28, 3.45, 6.58], "Ga13": [7.46, 6.65, 6.73], "Ga14": [8.47, 9.07, 1.58], "In20": [1.71, 0.13, 6.41], "In26": [0.44, 9.34, 3.5], "O37": [1.51, 9.48, 11.1], "O38": [9.48, 8.19, 3.4], "O43": [8.25, 0.3, 7.67], "O46": [1.78, 5.96, 0.82], "O48": [4.99, 9.35, 4.49], "O52": [8.74, 2.01, 5.48], "O54": [9.96, 10.12, 1.75], "O56": [8.46, 5.21, 6.15], "O66": [7.41, 7.91, 5.42], "O68": [6.03, 9.13, 7.76], "O72": [1.88, 9.24, 5.38], "O77": [10.68, 10.48, 4.84], "O81": [5.32, 0.98, 9.12], "Zn98": [9.28, 8.89, 5.28], "Zn102": [3.17, 9.0, 3.9], "Ge105": [8.06, 0.24, 5.24]}}]}